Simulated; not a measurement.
{"formula": "DyNiAl4", "space_group": "Cmcm", "property": "Bader charges", "method": {"name": "r²SCAN, with Bader's analysis of the density", "program": "our DFT code", "known_error": "In our tests on ten compounds of lanthanides with 4f in the core, our DFT code's charge on the lanthanide was 0.03 to 0.08 e higher than VASP's, and no other element's differed by more."}, "notes": ["Sites are numbered by element in the order of the structure's list, and are given only where an element's atoms differ by 0.05 e or more.", "A Bader charge is not an oxidation state: in a salt it's usually smaller, and in an alloy it also counts how the atoms share the space.", "Our own script averages the atoms' charges, and gives any maximum of the density on a bond between two like atoms of a non-metal or metalloid to those atoms.", "Electrons between the atoms, as in an electride, count as an atom's unless the density has a maximum there.", "The remaining notes are on the crystal's structure and ground state.", "Dy is calculated as trivalent, with its 4f electrons held in the core, so their moment and levels are left out. Its PAW file is pslibrary's, regenerated with an added f projector that was set by agreement with VASP."], "structure": {"cell": {"a": 4.038, "b": 15.335, "c": 6.571}, "sites": [["Dy", "4c", 0, 0.3822, 0.25], ["Ni", "4c", 0, 0.7265, 0.25], ["Al", "4a", 0, 0, 0], ["Al", "4c", 0, 0.577, 0.25], ["Al", "8f", 0, 0.1894, 0.0532]], "relaxed_in": "r²SCAN", "starting_structure": "a calculated one from the Materials Project"}, "values": {"mean_charges_e": {"Dy": 1.37, "Ni": -3.71, "Al": 0.58}, "charges_of_unlike_sites_e": {"Al1": -0.41, "Al2": 0.36, "Al3": 1.19}, "mean_basin_volumes_Å3": {"Dy": 17.0, "Ni": 27.6, "Al": 14.3}}, "ground_state": {"method": "r²SCAN", "program": "our DFT code", "energy_above_hull_meV_per_atom": 0, "magnetic_order_without_4f_moments": "none"}, "run_times": {"this_property": ["Our DFT code, r²SCAN single point with Bader charges (12 atoms, 480 k-points): 13 s on 16 vCPUs (AMD EPYC)."]}}